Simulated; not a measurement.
{"formula": "AmSi2O2N2", "space_group": "P1", "property": "refractive index and optical absorption", "method": {"name": "r²SCAN by independent particles, moved to HSE06's gap, without excitons, local fields, phonons or spin–orbit coupling", "program": "dft", "known_error": "In our test on PbTe, whose gap spin–orbit coupling nearly closes, this method falsely made it a solar cell of 28% efficiency."}, "notes": ["Spin–orbit coupling, which is left out, splits a partly filled f shell, and may change the gap and this spectrum markedly.", "The onsets share the error of HSE06's gap. We have no test on such magnets, and in our tests on four magnetic dioxides of actinides HSE06 missed the measured gap by 0.3 eV on average.", "The remaining notes are on the crystal's structure and ground state.", "Rough estimates, from structures that learned potentials relaxed, put some other structures of this formula higher, and DFT didn't calculate them.", "Nearly all the compounds of Am from which the hull is built are copies of like elements' compounds, so a missing competing phase is likelier than usual.", "A partly filled 5f shell has several states in r²SCAN, and a calculation can end in one that is up to 0.1 eV per atom above the lowest, with another gap and another ranking of the magnetic orders. In our tests against measurement, r²SCAN bound trivalent americium too weakly, by about 0.8 eV for each Am atom, and tetravalent by 0.4. So it can make americium divalent where it really isn't.", "The ground state's moments on americium are the spins alone, without the orbital moments that spin–orbit coupling brings. In trivalent americium, the usual kind, the orbital moment cancels the spin, so americium may really have no moment.", "r²SCAN puts the filled 5f levels of americium too high and the empty ones too low, so the real gap may be much wider than r²SCAN's.", "With spin–orbit coupling a gap in r²SCAN is usually too narrow, so it needn't be nearer the real one than the gap without.", "r²SCAN can choose the wrong magnetic order, or give one to a crystal that really has none."], "caution": "Some of these results are doubtful; see the notes after them.", "values": {"refractive_index_at_long_wavelengths": 2.14, "electronic_permittivity": 4.58, "refractive_index_at_589_nm": 2.47, "refractive_index_at_589_nm_by_polarisation": {"perpendicular to the ac plane": 2.1, "along a": 2.34, "perpendicular to the ab plane": 2.97}, "birefringence_at_long_wavelengths": 0.332, "birefringence_at_589_nm": 0.871, "abbe_number": null, "onset_of_direct_absorption_at_1_per_μm_eV": 1.57, "onset_above_band_gap_eV": 0.06, "onset_of_direct_absorption_at_10_per_μm_eV": 2.25, "direct_absorption_at_589_nm_per_μm": 4.5, "efficiency_of_an_ideal_solar_cell_0.5_μm_thick_by_direct_absorption_percent": 28.5}, "structure": {"cell": {"a": 7.104, "b": 7.302, "c": 7.253, "alpha": 88.71, "beta": 84.77, "gamma": 75.97}, "sites": [["Am", "1a", 0, 0, 0], ["Am", "1a", 0.0152, 0.0102, 0.5091], ["Am", "1a", 0.5213, 0.8995, 0.7472], ["Am", "1a", 0.5345, 0.9108, 0.2582], ["Si", "1a", 0.1473, 0.3575, 0.1837], ["Si", "1a", 0.2308, 0.3549, 0.7724], ["Si", "1a", 0.3507, 0.552, 0.4373], ["Si", "1a", 0.4349, 0.5556, 0.0235], ["Si", "1a", 0.6494, 0.3481, 0.6853], ["Si", "1a", 0.7398, 0.3527, 0.2733], ["Si", "1a", 0.8442, 0.5615, 0.9309], ["Si", "1a", 0.9327, 0.562, 0.5217], ["O", "1a", 0.2018, 0.1387, 0.2473], ["O", "1a", 0.2012, 0.1424, 0.7586], ["O", "1a", 0.3326, 0.7663, 0.5053], ["O", "1a", 0.3311, 0.7784, 0.0169], ["O", "1a", 0.7329, 0.1345, 0.7545], ["O", "1a", 0.751, 0.1296, 0.2627], ["O", "1a", 0.782, 0.7797, 0.9961], ["O", "1a", 0.8009, 0.7741, 0.5026], ["N", "1a", 0.0158, 0.5213, 0.7413], ["N", "1a", 0.138, 0.5146, 0.364], ["N", "1a", 0.2926, 0.4016, 0.991], ["N", "1a", 0.4171, 0.3894, 0.6131], ["N", "1a", 0.5193, 0.506, 0.2426], ["N", "1a", 0.6348, 0.5131, 0.8583], ["N", "1a", 0.7999, 0.3947, 0.4934], ["N", "1a", 0.9144, 0.4035, 0.1092]], "relaxed_in": "r²SCAN", "starting_structure": "a guess, made by putting other elements into another crystal's structure, with its cell estimated from like compounds, by learned potentials and a fit to DFT's volumes"}, "ground_state": {"method": "r²SCAN", "program": "dft", "energy_above_hull_meV_per_atom": 0, "magnetic_order": "ferromagnetic", "kind_of_order_is_decided_in_this_method": false}, "notes_on_the_results": {"notes": ["Spin–orbit coupling takes much of r²SCAN's gap, so this spectrum, which lacks it, may be far from the real one.", "Every transition is moved up by 1.15 eV, which makes the least direct gap 1.51 eV, as in HSE06. That is also its band gap.", "The transition across r²SCAN's least direct gap, at Γ, is weak: its Kane energy 2|p|²/m is 0.09 eV, as a mean over polarisations. That is summed over the 3 transitions within about 0.03 eV of the lowest. No transition at that point up to 3.0 eV higher has a mean Kane energy of 1 eV.", "Some polarisation reaches 1 per μm at 1.51 eV, and at 2.14 eV all of them do, a spread of 0.62 eV. The first polarisation lies at 20° from c and the last perpendicular to the ac plane, 88° apart.", "Up to 9 eV, the mean ε₂, smoothed by 0.1 eV, has peaks of 3.2 at 2.4 eV and 1.4 at 4.4 eV.", "Light of 589 nm lies above the direct gap, so the index there is the real part of a complex one, which we haven't tested and which can change fast with the wavelength. The mean index doesn't rise from 656 nm to 486, where it is 2.39 and 2.22, so it has no Abbe number.", "The mean indices, the absorption, its onsets and the efficiency are from n and k averaged over the three principal polarisations, whose permittivities are the eigenvalues of the complex tensor. The electronic permittivity is the mean of those eigenvalues in the static limit, and so needn't be the mean index squared. At 589 nm the three polarisations have indices of 2.10, 2.35 and 2.97, and coefficients 4πk/λ of 0.95, 2.5 and 10 per μm. The onsets that are given for single polarisations are for linear ones, which needn't be these. Where the polarisations differ much, a real film or powder can be far from their mean, depending on its grains' size and orientation.", "Sunlight (AM1.5G) offers 28.7 mA/cm² above the band gap of 1.51 eV, of which a film 500 nm thick on a mirror, with no reflection at its front, absorbs 25.7. With only the radiative loss of a perfect absorber with that gap, a film's efficiency would be 28.5%. That is as uncertain as the absorption near the edge.", "The shift exceeds the gap that it corrects, so the strength of the absorption near the edge is uncertain. Where that absorption is strong, the index is uncertain too, even at long wavelengths. In a magnet one shift for all transitions is crude, and those within an ion's own shell, which colour many such crystals, are missing. With Am, spin–orbit coupling could lower the edge by anything from almost nothing to about 1.2 eV, and no value from this spectrum is corrected for that. If p, d or f levels of Am form a band edge, spin–orbit coupling mixes them, which can brighten a weak or forbidden transition, though not one that parity forbids, and can shrink the spread between polarisations. r²SCAN misplaces the f levels of Am, so the transitions from or to them are unreliable.", "The remaining notes are on the crystal's structure and ground state.", "The magnetic order is undecided, since the lowest states are too close to rank with confidence.", "The gap depends on the order: in r²SCAN and on the same k-points, another state, with opposed spins and no net moment, has a gap that is 0.13 eV wider."]}, "run_times": {"this_property": ["HSE06 single point with band energies (28 atoms, 3×3×3 k-mesh, bands at 7 k-points, spin-polarised): 22 min on 16 vCPUs (Intel Xeon).", "PBEsol+U single point (28 atoms, 8 k-points, spin-polarised): 36 s on 4 vCPUs (Intel Xeon).", "HSE06 single point (28 atoms, 3×3×3 k-mesh, spin-polarised): 9.2 min on 16 vCPUs (Intel Xeon).", "r²SCAN single point with independent-particle optics, 2 runs (28 atoms, 120 k-points, spin-polarised): 5.3 min (1 k-point for the optics, 81 empty bands) and 3.2 h (128 empty bands, k·p interpolation between the k-points) on 16 vCPUs (Intel Xeon).", "Together these used 61 vCPU-hours."]}}